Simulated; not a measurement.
{"material": "amorphous Zr₀.₉Ga₀.₁O₁.₉₅ on GaN", "family": "amorphous insulators on GaN and silicon carbide", "design": {"channel": "GaN", "host": "Zr", "guest": "Ga", "share": 0.1, "nitrogen": 0}, "what": "one periodic stack of amorphous Zr₀.₉Ga₀.₁O₁.₉₅ and GaN(0001), with two interfaces", "formula": "Ga124Zr33H18N120O81", "method": "Quenched from the melt with the learned potential PET-MAD, and partly relaxed in r²SCAN with the channel's inner planes held. The barriers use this stack's line-up, HSE06 edges for the channel, and dielectric-dependent PBE0 edges for the vibrating glass. The channel is two mirrored halves, whose backs are capped with hydrogen and face each other across a gap.", "check_against_measurements": {"summary": "Barriers for holes were compared with 18 photoemission values from three groups, mostly of simple oxides on GaN. A change of insulator within one group's values was 0.63 eV off, against 1.03 eV for predicting no change, but among the metal oxides alone it was hardly better than predicting no change. Barriers for electrons failed the same check (1.6 eV off, no better than no change), and oxynitrides, the interface's own dipole and the other properties are unchecked.", "properties": {"barrier for holes": {"bar": "missed, with an error in a change of 0.63 eV, where 0.5 was allowed and predicting no change gives 1.03", "least_change_taken_as_resolved": "0.65 eV"}}, "failed": {"barrier for electrons": "an error in a change of 1.63 eV, against a bar of 0.50 and 1.60 for predicting no change"}}, "known_limit": "Against 12 measured cases on GaN and SiC, ten of this method's conduction edges were within about 0.8 eV, as often high as low. MgO's was about 3 eV too low, and that of an oxide of Al and Ti 1.5 eV too high. So a change in the barrier for electrons between insulators was no better than predicting none.", "caveats": ["By our own rule, a cell is partly crystallised if its cations' strongest Bragg peak is over half a perfect crystal's. Glassy ones have 0.15 to 0.4 of it, and some lie between.", "The hybrid's gaps of these glasses can miss those of real films by about 2 eV either way. Silica's is 9.9 eV against a measured 8.9 (Afanas'ev and Stesmans, 2000), and MgO's barriers on GaN are 2.3 eV for holes and 0.1 for electrons, against a measured 1.2 and 2.8 (Supardan and colleagues, 2019)."], "against_photoemission": "This very pair wasn't compared. In the check's ZrO₂ on GaN, the insulator's conduction edge over the channel's valence edge is 0.32 eV below one group's measured value, and the barrier for holes is 0.75 eV above one group's measured value. This design may miss by another amount.", "quench_ps": 14.1, "partly_crystallised": false, "strongest_bragg_peak_of_the_cations": 0.325, "barriers_ev": {"electrons": 1.463, "holes": 1.029}, "r2scan_gap_at_one_k_point_ev": 2.425, "largest_force_left_ev_angstrom": 0.066, "structure_from_learned_potential": {"lattice_angstrom": [[9.567, 5.524, 0.0], [-9.567, 5.524, 0.0], [0.0, 0.0, 45.266]], "sites_fractional": [["Ga", 0.0054, 0.5012, 0.6198], ["Ga", 0.1739, 0.8353, 0.6206], ["Ga", 0.0055, 0.0017, 0.6205], ["Ga", 0.1727, 0.3341, 0.6192], ["Ga", 0.3387, 0.6679, 0.6198], ["Ga", 0.3382, 0.1678, 0.6196], ["Ga", 0.5048, 0.5019, 0.6177], ["Ga", 0.6739, 0.8376, 0.6195], ["Ga", 0.5054, 0.0019, 0.6185], ["Ga", 0.6722, 0.3353, 0.6176], ["Ga", 0.843, 0.6694, 0.6205], ["Ga", 0.8425, 0.1694, 0.6201], ["N", 0.1718, 0.6684, 0.6059], ["N", 0.3379, 0.0015, 0.6057], ["N", 0.1712, 0.1672, 0.6056], ["N", 0.3379, 0.5013, 0.6052], ["N", 0.5059, 0.8353, 0.6051], ["N", 0.5038, 0.3334, 0.6047], ["N", 0.6751, 0.67, 0.6065], ["N", 0.8395, 0.0027, 0.6052], ["N", 0.674, 0.1685, 0.6056], ["N", 0.8398, 0.5028, 0.6052], ["N", 0.0064, 0.8349, 0.6063], ["N", 0.0068, 0.336, 0.6056], ["Ga", 0.1674, 0.6671, 0.5628], ["Ga", 0.3335, 1.0, 0.5625], ["Ga", 0.1669, 0.1665, 0.5626], ["Ga", 0.3335, 0.5003, 0.5622], ["Ga", 0.5007, 0.8334, 0.5624], ["Ga", 0.5, 0.3327, 0.562], ["Ga", 0.6684, 0.6677, 0.5627], ["Ga", 0.8342, 0.0006, 0.5625], ["Ga", 0.6679, 0.1666, 0.5623], ["Ga", 0.8346, 0.5009, 0.5623], ["Ga", 0.0009, 0.8336, 0.563], ["Ga", 0.0007, 0.3336, 0.5626], ["N", 0.0, 0.5, 0.5483], ["N", 0.1667, 0.8333, 0.5483], ["N", 0.0, 0.0, 0.5483], ["N", 0.1667, 0.3333, 0.5483], ["N", 0.3333, 0.6667, 0.5483], ["N", 0.3333, 0.1667, 0.5483], ["N", 0.5, 0.5, 0.5483], ["N", 0.6667, 0.8333, 0.5483], ["N", 0.5, 0.0, 0.5483], ["N", 0.6667, 0.3333, 0.5483], ["N", 0.8333, 0.6667, 0.5483], ["N", 0.8333, 0.1667, 0.5483], ["Ga", 0.0, 0.5, 0.5051], ["Ga", 0.1667, 0.8333, 0.5051], ["Ga", 0.0, 0.0, 0.5051], ["Ga", 0.1667, 0.3333, 0.5051], ["Ga", 0.3333, 0.6667, 0.5051], ["Ga", 0.3333, 0.1667, 0.5051], ["Ga", 0.5, 0.5, 0.5051], ["Ga", 0.6667, 0.8333, 0.5051], ["Ga", 0.5, 0.0, 0.5051], ["Ga", 0.6667, 0.3333, 0.5051], ["Ga", 0.8333, 0.6667, 0.5051], ["Ga", 0.8333, 0.1667, 0.5051], ["N", 0.1667, 0.6667, 0.4909], ["N", 0.3333, 1.0, 0.4909], ["N", 0.1667, 0.1667, 0.4909], ["N", 0.3333, 0.5, 0.4909], ["N", 0.5, 0.8333, 0.4909], ["N", 0.5, 0.3333, 0.4909], ["N", 0.6667, 0.6667, 0.4909], ["N", 0.8333, 1.0, 0.4909], ["N", 0.6667, 0.1667, 0.4909], ["N", 0.8333, 0.5, 0.4909], ["N", 0.0, 0.8333, 0.4909], ["N", 1.0, 0.3333, 0.4909], ["Ga", 0.1667, 0.6667, 0.4477], ["Ga", 0.3333, 1.0, 0.4477], ["Ga", 0.1667, 0.1667, 0.4477], ["Ga", 0.3333, 0.5, 0.4477], ["Ga", 0.5, 0.8333, 0.4477], ["Ga", 0.5, 0.3333, 0.4477], ["Ga", 0.6667, 0.6667, 0.4477], ["Ga", 0.8333, 1.0, 0.4477], ["Ga", 0.6667, 0.1667, 0.4477], ["Ga", 0.8333, 0.5, 0.4477], ["Ga", 0.0, 0.8333, 0.4477], ["Ga", 1.0, 0.3333, 0.4477], ["N", 0.0, 0.5, 0.4336], ["N", 0.1667, 0.8333, 0.4336], ["N", 0.0, 0.0, 0.4336], ["N", 0.1667, 0.3333, 0.4336], ["N", 0.3333, 0.6667, 0.4336], ["N", 0.3333, 0.1667, 0.4336], ["N", 0.5, 0.5, 0.4336], ["N", 0.6667, 0.8333, 0.4336], ["N", 0.5, 0.0, 0.4336], ["N", 0.6667, 0.3333, 0.4336], ["N", 0.8333, 0.6667, 0.4336], ["N", 0.8333, 0.1667, 0.4336], ["Ga", 0.0, 0.5, 0.3903], ["Ga", 0.1667, 0.8333, 0.3903], ["Ga", 0.0, 0.0, 0.3903], ["Ga", 0.1667, 0.3333, 0.3903], ["Ga", 0.3333, 0.6667, 0.3903], ["Ga", 0.3333, 0.1667, 0.3903], ["Ga", 0.5, 0.5, 0.3903], ["Ga", 0.6667, 0.8333, 0.3903], ["Ga", 0.5, 0.0, 0.3903], ["Ga", 0.6667, 0.3333, 0.3903], ["Ga", 0.8333, 0.6667, 0.3903], ["Ga", 0.8333, 0.1667, 0.3903], ["N", 0.1667, 0.6667, 0.3762], ["N", 0.3333, 1.0, 0.3762], ["N", 0.1667, 0.1667, 0.3762], ["N", 0.3333, 0.5, 0.3762], ["N", 0.5, 0.8333, 0.3762], ["N", 0.5, 0.3333, 0.3762], ["N", 0.6667, 0.6667, 0.3762], ["N", 0.8333, 1.0, 0.3762], ["N", 0.6667, 0.1667, 0.3762], ["N", 0.8333, 0.5, 0.3762], ["N", 0.0, 0.8333, 0.3762], ["N", 1.0, 0.3333, 0.3762], ["H", 0.3333, 1.0, 0.3537], ["H", 0.1667, 0.1667, 0.3537], ["H", 0.3333, 0.5, 0.3537], ["H", 0.5, 0.8333, 0.3537], ["H", 0.6667, 0.6667, 0.3537], ["H", 0.6667, 0.1667, 0.3537], ["H", 0.8333, 0.5, 0.3537], ["H", 0.0, 0.8333, 0.3537], ["H", 1.0, 0.3333, 0.3537], ["Ga", 0.9995, 0.5031, 0.9991], ["Ga", 0.1642, 0.8311, 0.0009], ["Ga", 0.0005, 0.9994, 0.003], ["Ga", 0.1651, 0.3363, 0.9993], ["Ga", 0.3357, 0.6711, 0.0011], ["Ga", 0.3292, 0.168, 0.9987], ["Ga", 0.4969, 0.4986, 0.9971], ["Ga", 0.6649, 0.837, 0.0003], ["Ga", 0.4988, 0.0034, 0.0013], ["Ga", 0.6672, 0.3394, 0.9996], ["Ga", 0.8317, 0.6712, 0.0014], ["Ga", 0.8367, 0.1686, 0.0018], ["N", 0.1662, 0.666, 0.0146], ["N", 0.3309, 0.0025, 0.014], ["N", 0.1667, 0.1701, 0.0145], ["N", 0.3338, 0.5015, 0.0133], ["N", 0.5011, 0.8386, 0.0148], ["N", 0.4979, 0.3329, 0.013], ["N", 0.6612, 0.6666, 0.0134], ["N", 0.8327, 1.0, 0.0151], ["N", 0.6673, 0.1716, 0.0139], ["N", 0.833, 0.5034, 0.0139], ["N", 0.9998, 0.8323, 0.0155], ["N", 0.0006, 0.3384, 0.0142], ["Ga", 0.1664, 0.6662, 0.0574], ["Ga", 0.3329, 0.0007, 0.0572], ["Ga", 0.1676, 0.1678, 0.0574], ["Ga", 0.3338, 0.4998, 0.0567], ["Ga", 0.5003, 0.834, 0.0577], ["Ga", 0.4996, 0.3333, 0.0566], ["Ga", 0.6651, 0.666, 0.0569], ["Ga", 0.8329, 0.9997, 0.0579], ["Ga", 0.6668, 0.1677, 0.0572], ["Ga", 0.8337, 0.5001, 0.0572], ["Ga", 0.0002, 0.8328, 0.0581], ["Ga", 0.0009, 0.3347, 0.0573], ["N", 0.0, 0.5, 0.0715], ["N", 0.1667, 0.8333, 0.0715], ["N", 0.0, 0.0, 0.0715], ["N", 0.1667, 0.3333, 0.0715], ["N", 0.3333, 0.6667, 0.0715], ["N", 0.3333, 0.1667, 0.0715], ["N", 0.5, 0.5, 0.0715], ["N", 0.6667, 0.8333, 0.0715], ["N", 0.5, 0.0, 0.0715], ["N", 0.6667, 0.3333, 0.0715], ["N", 0.8333, 0.6667, 0.0715], ["N", 0.8333, 0.1667, 0.0715], ["Ga", 0.0, 0.5, 0.1148], ["Ga", 0.1667, 0.8333, 0.1148], ["Ga", 0.0, 0.0, 0.1148], ["Ga", 0.1667, 0.3333, 0.1148], ["Ga", 0.3333, 0.6667, 0.1148], ["Ga", 0.3333, 0.1667, 0.1148], ["Ga", 0.5, 0.5, 0.1148], ["Ga", 0.6667, 0.8333, 0.1148], ["Ga", 0.5, 0.0, 0.1148], ["Ga", 0.6667, 0.3333, 0.1148], ["Ga", 0.8333, 0.6667, 0.1148], ["Ga", 0.8333, 0.1667, 0.1148], ["N", 0.1667, 0.6667, 0.1289], ["N", 0.3333, 1.0, 0.1289], ["N", 0.1667, 0.1667, 0.1289], ["N", 0.3333, 0.5, 0.1289], ["N", 0.5, 0.8333, 0.1289], ["N", 0.5, 0.3333, 0.1289], ["N", 0.6667, 0.6667, 0.1289], ["N", 0.8333, 1.0, 0.1289], ["N", 0.6667, 0.1667, 0.1289], ["N", 0.8333, 0.5, 0.1289], ["N", 0.0, 0.8333, 0.1289], ["N", 1.0, 0.3333, 0.1289], ["Ga", 0.1667, 0.6667, 0.1721], ["Ga", 0.3333, 1.0, 0.1721], ["Ga", 0.1667, 0.1667, 0.1721], ["Ga", 0.3333, 0.5, 0.1721], ["Ga", 0.5, 0.8333, 0.1721], ["Ga", 0.5, 0.3333, 0.1721], ["Ga", 0.6667, 0.6667, 0.1721], ["Ga", 0.8333, 1.0, 0.1721], ["Ga", 0.6667, 0.1667, 0.1721], ["Ga", 0.8333, 0.5, 0.1721], ["Ga", 0.0, 0.8333, 0.1721], ["Ga", 1.0, 0.3333, 0.1721], ["N", 0.0, 0.5, 0.1863], ["N", 0.1667, 0.8333, 0.1863], ["N", 0.0, 0.0, 0.1863], ["N", 0.1667, 0.3333, 0.1863], ["N", 0.3333, 0.6667, 0.1863], ["N", 0.3333, 0.1667, 0.1863], ["N", 0.5, 0.5, 0.1863], ["N", 0.6667, 0.8333, 0.1863], ["N", 0.5, 0.0, 0.1863], ["N", 0.6667, 0.3333, 0.1863], ["N", 0.8333, 0.6667, 0.1863], ["N", 0.8333, 0.1667, 0.1863], ["Ga", 0.0, 0.5, 0.2295], ["Ga", 0.1667, 0.8333, 0.2295], ["Ga", 0.0, 0.0, 0.2295], ["Ga", 0.1667, 0.3333, 0.2295], ["Ga", 0.3333, 0.6667, 0.2295], ["Ga", 0.3333, 0.1667, 0.2295], ["Ga", 0.5, 0.5, 0.2295], ["Ga", 0.6667, 0.8333, 0.2295], ["Ga", 0.5, 0.0, 0.2295], ["Ga", 0.6667, 0.3333, 0.2295], ["Ga", 0.8333, 0.6667, 0.2295], ["Ga", 0.8333, 0.1667, 0.2295], ["N", 0.1667, 0.6667, 0.2436], ["N", 0.3333, 1.0, 0.2436], ["N", 0.1667, 0.1667, 0.2436], ["N", 0.3333, 0.5, 0.2436], ["N", 0.5, 0.8333, 0.2436], ["N", 0.5, 0.3333, 0.2436], ["N", 0.6667, 0.6667, 0.2436], ["N", 0.8333, 1.0, 0.2436], ["N", 0.6667, 0.1667, 0.2436], ["N", 0.8333, 0.5, 0.2436], ["N", 0.0, 0.8333, 0.2436], ["N", 1.0, 0.3333, 0.2436], ["H", 0.3333, 1.0, 0.2662], ["H", 0.1667, 0.1667, 0.2662], ["H", 0.3333, 0.5, 0.2662], ["H", 0.5, 0.8333, 0.2662], ["H", 0.6667, 0.6667, 0.2662], ["H", 0.6667, 0.1667, 0.2662], ["H", 0.8333, 0.5, 0.2662], ["H", 0.0, 0.8333, 0.2662], ["H", 1.0, 0.3333, 0.2662], ["Zr", 0.6934, 0.1799, 0.9395], ["Zr", 0.2972, 0.6899, 0.7375], ["O", 0.7995, 0.3093, 0.9037], ["Zr", 0.032, 0.6729, 0.6891], ["O", 0.9435, 0.04, 0.9118], ["O", 0.6174, 0.0206, 0.9089], ["O", 0.9848, 0.1743, 0.7134], ["O", 0.735, 0.056, 0.8534], ["O", 0.2724, 0.1724, 0.7141], ["Zr", 0.6503, 0.1508, 0.8721], ["O", 0.0378, 0.3008, 0.7623], ["O", 0.8552, 0.3178, 0.7095], ["O", 0.9917, 0.8089, 0.7936], ["O", 0.335, 0.17, 0.6607], ["O", 0.4538, 0.4504, 0.8817], ["O", 0.6789, 0.3431, 0.6587], ["Zr", 0.6483, 0.6338, 0.874], ["O", 0.5844, 0.444, 0.7097], ["O", 0.9905, 0.1122, 0.8148], ["O", 0.2455, 0.4018, 0.7149], ["Ga", 0.4585, 0.0619, 0.8122], ["O", 0.4878, 0.6793, 0.857], ["O", 0.0161, 0.6271, 0.8495], ["Zr", 0.1161, 0.1573, 0.9357], ["Zr", 0.8401, 0.5499, 0.9328], ["O", 0.8196, 0.2202, 0.7976], ["O", 0.7489, 0.6849, 0.765], ["O", 0.1723, 0.95, 0.9024], ["O", 0.2935, 0.2091, 0.836], ["O", 0.6635, 0.8462, 0.9591], ["Zr", 0.1076, 0.3373, 0.8081], ["O", 0.6096, 0.5423, 0.8288], ["Zr", 0.1374, 0.0383, 0.8045], ["O", 0.8485, 0.6449, 0.6625], ["O", 0.8257, 0.864, 0.7227], ["Zr", 0.3514, 0.3423, 0.6859], ["O", 0.8359, 0.7395, 0.8493], ["O", 0.6535, 0.7751, 0.9045], ["O", 0.1119, 0.8651, 0.714], ["O", 0.3194, 0.4771, 0.8224], ["O", 0.3538, 0.8525, 0.7104], ["Zr", 0.8545, 0.9992, 0.6874], ["O", 0.7498, 0.0056, 0.7636], ["O", 0.0648, 0.0227, 0.7594], ["O", 0.1468, 0.3173, 0.9591], ["O", 0.5213, 0.4285, 0.7693], ["Zr", 0.4708, 0.3551, 0.9223], ["O", 0.4675, 0.1708, 0.9076], ["Ga", 0.7552, 0.3468, 0.8057], ["O", 0.5014, 0.1413, 0.7078], ["Zr", 0.4451, 0.3753, 0.8091], ["O", 0.4857, 0.4654, 0.9571], ["O", 0.0168, 0.5048, 0.6608], ["O", 0.4511, 0.07, 0.8545], ["O", 0.1764, 0.8275, 0.9605], ["Zr", 0.9663, 0.444, 0.8722], ["O", 0.1247, 0.5681, 0.7112], ["O", 0.785, 0.3334, 0.8478], ["Zr", 0.2971, 0.1063, 0.8719], ["Zr", 0.0137, 0.7809, 0.8739], ["Zr", 0.3037, 0.4979, 0.872], ["O", 0.131, 0.9467, 0.8468], ["O", 0.8873, 0.621, 0.7236], ["Zr", 0.6961, 0.4761, 0.7482], ["O", 0.8658, 0.7364, 0.9055], ["O", 0.2746, 0.7345, 0.8242], ["O", 0.3667, 0.6828, 0.6595], ["O", 0.5589, 0.2582, 0.8099], ["O", 0.8581, 0.1816, 0.6612], ["O", 0.6821, 0.8106, 0.8041], ["O", 0.5088, 0.7309, 0.7197], ["O", 0.2375, 0.264, 0.7848], ["O", 0.0002, 0.5254, 0.958], ["O", 0.6819, 0.8596, 0.6605], ["Zr", 0.0891, 0.6709, 0.8036], ["O", 0.6842, 0.354, 0.9571], ["Zr", 0.1559, 0.2209, 0.7428], ["O", 0.4356, 0.6964, 0.7721], ["O", 0.087, 0.3758, 0.8518], ["Zr", 0.6486, 0.7979, 0.7547], ["Zr", 0.5051, 0.8364, 0.6832], ["O", 0.5137, 0.4876, 0.6584], ["Zr", 0.8364, 0.211, 0.7496], ["O", 0.2626, 0.2371, 0.9025], ["Ga", 0.7832, 0.6762, 0.8089], ["Zr", 0.0523, 0.3738, 0.6899], ["Zr", 0.7748, 0.0265, 0.8122], ["Zr", 0.3148, 0.9775, 0.9356], ["O", 0.6695, 0.4878, 0.9051], ["O", 0.3269, 0.8217, 0.9139], ["O", 0.1249, 0.4628, 0.9011], ["Zr", 0.1859, 0.6206, 0.9304], ["O", 0.3696, 0.6202, 0.9092], ["O", 0.1878, 0.3412, 0.6606], ["O", 0.1767, 0.8367, 0.6618], ["O", 0.544, 0.9558, 0.8088], ["O", 0.3056, 0.1535, 0.9567], ["O", 0.2963, 0.0159, 0.7942], ["Ga", 0.6769, 0.4995, 0.6746], ["Zr", 0.6715, 0.1839, 0.6859], ["O", 0.6859, 0.0248, 0.7061], ["O", 0.5114, 0.0103, 0.6597], ["Zr", 0.9613, 0.8182, 0.7455], ["O", 0.731, 0.3192, 0.7586], ["O", 0.1841, 0.7305, 0.7638], ["Zr", 0.5088, 0.8095, 0.9263], ["O", 0.5013, 0.0207, 0.9598], ["O", 0.3496, 0.6903, 0.9608], ["O", 0.8301, 0.6847, 0.9604], ["O", 0.9893, 0.9958, 0.6605], ["O", 0.0116, 0.6175, 0.9047], ["Zr", 0.3071, 0.0147, 0.6935], ["O", 0.999, 0.9851, 0.9626], ["Zr", 0.8319, 0.8635, 0.933], ["O", 0.0549, 0.4829, 0.8002], ["O", 0.83, 0.1641, 0.9616], ["O", 0.8316, 0.5365, 0.7962], ["Zr", 0.4496, 0.7391, 0.8164]]}, "structure_after_r2scan": {"lattice_angstrom": [[9.567, 5.524, 0.0], [-9.567, 5.524, 0.0], [0.0, 0.0, 45.266]], "sites_fractional": [["Ga", 0.0032, 0.4995, 0.62], ["Ga", 0.171, 0.8334, 0.6208], ["Ga", 0.0026, 0.9999, 0.6207], ["Ga", 0.1703, 0.3327, 0.6195], ["Ga", 0.3365, 0.6667, 0.6197], ["Ga", 0.3357, 0.1663, 0.6197], ["Ga", 0.5019, 0.5003, 0.6179], ["Ga", 0.6711, 0.8364, 0.6198], ["Ga", 0.5034, 0.0006, 0.6185], ["Ga", 0.6701, 0.334, 0.6178], ["Ga", 0.8401, 0.6674, 0.6206], ["Ga", 0.8398, 0.1678, 0.6204], ["N", 0.1694, 0.667, 0.6059], ["N", 0.3356, 0.9999, 0.6058], ["N", 0.1689, 0.1658, 0.6058], ["N", 0.3356, 0.5, 0.6052], ["N", 0.5039, 0.8342, 0.6051], ["N", 0.5018, 0.3322, 0.6048], ["N", 0.6725, 0.6687, 0.6066], ["N", 0.837, 0.0014, 0.6054], ["N", 0.672, 0.1676, 0.6056], ["N", 0.8378, 0.5013, 0.6053], ["N", 0.0037, 0.8332, 0.6064], ["N", 0.0046, 0.3344, 0.6058], ["Ga", 0.1671, 0.6669, 0.5629], ["Ga", 0.3332, 0.9998, 0.5627], ["Ga", 0.1666, 0.1664, 0.5627], ["Ga", 0.3332, 0.5001, 0.5623], ["Ga", 0.5006, 0.8333, 0.5624], ["Ga", 0.4998, 0.3326, 0.5621], ["Ga", 0.6682, 0.6676, 0.5628], ["Ga", 0.834, 0.0005, 0.5627], ["Ga", 0.6678, 0.1666, 0.5625], ["Ga", 0.8345, 0.5007, 0.5624], ["Ga", 0.0006, 0.8335, 0.5631], ["Ga", 0.0005, 0.3335, 0.5627], ["N", 0.0, 0.5, 0.5483], ["N", 0.1667, 0.8333, 0.5483], ["N", 0.0, 0.0, 0.5483], ["N", 0.1667, 0.3333, 0.5483], ["N", 0.3333, 0.6667, 0.5483], ["N", 0.3333, 0.1667, 0.5483], ["N", 0.5, 0.5, 0.5483], ["N", 0.6667, 0.8333, 0.5483], ["N", 0.5, 0.0, 0.5483], ["N", 0.6667, 0.3333, 0.5483], ["N", 0.8333, 0.6667, 0.5483], ["N", 0.8333, 0.1667, 0.5483], ["Ga", 0.0, 0.5, 0.5051], ["Ga", 0.1667, 0.8333, 0.5051], ["Ga", 0.0, 0.0, 0.5051], ["Ga", 0.1667, 0.3333, 0.5051], ["Ga", 0.3333, 0.6667, 0.5051], ["Ga", 0.3333, 0.1667, 0.5051], ["Ga", 0.5, 0.5, 0.5051], ["Ga", 0.6667, 0.8333, 0.5051], ["Ga", 0.5, 0.0, 0.5051], ["Ga", 0.6667, 0.3333, 0.5051], ["Ga", 0.8333, 0.6667, 0.5051], ["Ga", 0.8333, 0.1667, 0.5051], ["N", 0.1667, 0.6667, 0.4909], ["N", 0.3333, 1.0, 0.4909], ["N", 0.1667, 0.1667, 0.4909], ["N", 0.3333, 0.5, 0.4909], ["N", 0.5, 0.8333, 0.4909], ["N", 0.5, 0.3333, 0.4909], ["N", 0.6667, 0.6667, 0.4909], ["N", 0.8333, 1.0, 0.4909], ["N", 0.6667, 0.1667, 0.4909], ["N", 0.8333, 0.5, 0.4909], ["N", 0.0, 0.8333, 0.4909], ["N", 1.0, 0.3333, 0.4909], ["Ga", 0.1667, 0.6667, 0.4477], ["Ga", 0.3333, 1.0, 0.4477], ["Ga", 0.1667, 0.1667, 0.4477], ["Ga", 0.3333, 0.5, 0.4477], ["Ga", 0.5, 0.8333, 0.4477], ["Ga", 0.5, 0.3333, 0.4477], ["Ga", 0.6667, 0.6667, 0.4477], ["Ga", 0.8333, 1.0, 0.4477], ["Ga", 0.6667, 0.1667, 0.4477], ["Ga", 0.8333, 0.5, 0.4477], ["Ga", 0.0, 0.8333, 0.4477], ["Ga", 1.0, 0.3333, 0.4477], ["N", 0.0, 0.5, 0.4336], ["N", 0.1667, 0.8333, 0.4336], ["N", 0.0, 0.0, 0.4336], ["N", 0.1667, 0.3333, 0.4336], ["N", 0.3333, 0.6667, 0.4336], ["N", 0.3333, 0.1667, 0.4336], ["N", 0.5, 0.5, 0.4336], ["N", 0.6667, 0.8333, 0.4336], ["N", 0.5, 0.0, 0.4336], ["N", 0.6667, 0.3333, 0.4336], ["N", 0.8333, 0.6667, 0.4336], ["N", 0.8333, 0.1667, 0.4336], ["Ga", 0.0, 0.5, 0.3903], ["Ga", 0.1667, 0.8333, 0.3903], ["Ga", 0.0, 0.0, 0.3903], ["Ga", 0.1667, 0.3333, 0.3903], ["Ga", 0.3333, 0.6667, 0.3903], ["Ga", 0.3333, 0.1667, 0.3903], ["Ga", 0.5, 0.5, 0.3903], ["Ga", 0.6667, 0.8333, 0.3903], ["Ga", 0.5, 0.0, 0.3903], ["Ga", 0.6667, 0.3333, 0.3903], ["Ga", 0.8333, 0.6667, 0.3903], ["Ga", 0.8333, 0.1667, 0.3903], ["N", 0.1667, 0.6667, 0.3762], ["N", 0.3333, 1.0, 0.3762], ["N", 0.1667, 0.1667, 0.3762], ["N", 0.3333, 0.5, 0.3762], ["N", 0.5, 0.8333, 0.3762], ["N", 0.5, 0.3333, 0.3762], ["N", 0.6667, 0.6667, 0.3762], ["N", 0.8333, 1.0, 0.3762], ["N", 0.6667, 0.1667, 0.3762], ["N", 0.8333, 0.5, 0.3762], ["N", 0.0, 0.8333, 0.3762], ["N", 1.0, 0.3333, 0.3762], ["H", 0.3333, 1.0, 0.3537], ["H", 0.1667, 0.1667, 0.3537], ["H", 0.3333, 0.5, 0.3537], ["H", 0.5, 0.8333, 0.3537], ["H", 0.6667, 0.6667, 0.3537], ["H", 0.6667, 0.1667, 0.3537], ["H", 0.8333, 0.5, 0.3537], ["H", 0.0, 0.8333, 0.3537], ["H", 1.0, 0.3333, 0.3537], ["Ga", 0.9963, 0.501, 0.999], ["Ga", 0.1614, 0.8287, 0.001], ["Ga", 0.9971, 0.9965, 0.0028], ["Ga", 0.162, 0.3337, 0.9991], ["Ga", 0.332, 0.6681, 0.0008], ["Ga", 0.3258, 0.1656, 0.9984], ["Ga", 0.4939, 0.4959, 0.997], ["Ga", 0.6614, 0.8343, 0.0003], ["Ga", 0.4951, 0.0011, 0.0013], ["Ga", 0.6644, 0.3365, 0.9998], ["Ga", 0.8287, 0.6686, 0.0014], ["Ga", 0.8341, 0.1662, 0.0017], ["N", 0.1634, 0.6637, 0.0147], ["N", 0.3279, 0.0006, 0.0141], ["N", 0.1635, 0.1675, 0.0143], ["N", 0.3309, 0.499, 0.0132], ["N", 0.4975, 0.8361, 0.0147], ["N", 0.4951, 0.3303, 0.013], ["N", 0.6583, 0.6644, 0.0135], ["N", 0.8297, 0.9975, 0.0151], ["N", 0.6648, 0.1689, 0.0139], ["N", 0.8302, 0.5013, 0.014], ["N", 0.997, 0.83, 0.0155], ["N", 0.9979, 0.3363, 0.0142], ["Ga", 0.1661, 0.6659, 0.0574], ["Ga", 0.3325, 0.0007, 0.0572], ["Ga", 0.1672, 0.1676, 0.0573], ["Ga", 0.3334, 0.4996, 0.0566], ["Ga", 0.4999, 0.8338, 0.0576], ["Ga", 0.4991, 0.333, 0.0565], ["Ga", 0.6647, 0.6658, 0.0568], ["Ga", 0.8326, 0.9995, 0.0579], ["Ga", 0.6664, 0.1674, 0.0572], ["Ga", 0.8334, 0.5001, 0.0572], ["Ga", 0.9999, 0.8326, 0.058], ["Ga", 0.0006, 0.3346, 0.0572], ["N", 0.0, 0.5, 0.0715], ["N", 0.1667, 0.8333, 0.0715], ["N", 0.0, 0.0, 0.0715], ["N", 0.1667, 0.3333, 0.0715], ["N", 0.3333, 0.6667, 0.0715], ["N", 0.3333, 0.1667, 0.0715], ["N", 0.5, 0.5, 0.0715], ["N", 0.6667, 0.8333, 0.0715], ["N", 0.5, 0.0, 0.0715], ["N", 0.6667, 0.3333, 0.0715], ["N", 0.8333, 0.6667, 0.0715], ["N", 0.8333, 0.1667, 0.0715], ["Ga", 0.0, 0.5, 0.1148], ["Ga", 0.1667, 0.8333, 0.1148], ["Ga", 0.0, 0.0, 0.1148], ["Ga", 0.1667, 0.3333, 0.1148], ["Ga", 0.3333, 0.6667, 0.1148], ["Ga", 0.3333, 0.1667, 0.1148], ["Ga", 0.5, 0.5, 0.1148], ["Ga", 0.6667, 0.8333, 0.1148], ["Ga", 0.5, 0.0, 0.1148], ["Ga", 0.6667, 0.3333, 0.1148], ["Ga", 0.8333, 0.6667, 0.1148], ["Ga", 0.8333, 0.1667, 0.1148], ["N", 0.1667, 0.6667, 0.1289], ["N", 0.3333, 1.0, 0.1289], ["N", 0.1667, 0.1667, 0.1289], ["N", 0.3333, 0.5, 0.1289], ["N", 0.5, 0.8333, 0.1289], ["N", 0.5, 0.3333, 0.1289], ["N", 0.6667, 0.6667, 0.1289], ["N", 0.8333, 1.0, 0.1289], ["N", 0.6667, 0.1667, 0.1289], ["N", 0.8333, 0.5, 0.1289], ["N", 0.0, 0.8333, 0.1289], ["N", 1.0, 0.3333, 0.1289], ["Ga", 0.1667, 0.6667, 0.1721], ["Ga", 0.3333, 1.0, 0.1721], ["Ga", 0.1667, 0.1667, 0.1721], ["Ga", 0.3333, 0.5, 0.1721], ["Ga", 0.5, 0.8333, 0.1721], ["Ga", 0.5, 0.3333, 0.1721], ["Ga", 0.6667, 0.6667, 0.1721], ["Ga", 0.8333, 1.0, 0.1721], ["Ga", 0.6667, 0.1667, 0.1721], ["Ga", 0.8333, 0.5, 0.1721], ["Ga", 0.0, 0.8333, 0.1721], ["Ga", 1.0, 0.3333, 0.1721], ["N", 0.0, 0.5, 0.1863], ["N", 0.1667, 0.8333, 0.1863], ["N", 0.0, 0.0, 0.1863], ["N", 0.1667, 0.3333, 0.1863], ["N", 0.3333, 0.6667, 0.1863], ["N", 0.3333, 0.1667, 0.1863], ["N", 0.5, 0.5, 0.1863], ["N", 0.6667, 0.8333, 0.1863], ["N", 0.5, 0.0, 0.1863], ["N", 0.6667, 0.3333, 0.1863], ["N", 0.8333, 0.6667, 0.1863], ["N", 0.8333, 0.1667, 0.1863], ["Ga", 0.0, 0.5, 0.2295], ["Ga", 0.1667, 0.8333, 0.2295], ["Ga", 0.0, 0.0, 0.2295], ["Ga", 0.1667, 0.3333, 0.2295], ["Ga", 0.3333, 0.6667, 0.2295], ["Ga", 0.3333, 0.1667, 0.2295], ["Ga", 0.5, 0.5, 0.2295], ["Ga", 0.6667, 0.8333, 0.2295], ["Ga", 0.5, 0.0, 0.2295], ["Ga", 0.6667, 0.3333, 0.2295], ["Ga", 0.8333, 0.6667, 0.2295], ["Ga", 0.8333, 0.1667, 0.2295], ["N", 0.1667, 0.6667, 0.2436], ["N", 0.3333, 1.0, 0.2436], ["N", 0.1667, 0.1667, 0.2436], ["N", 0.3333, 0.5, 0.2436], ["N", 0.5, 0.8333, 0.2436], ["N", 0.5, 0.3333, 0.2436], ["N", 0.6667, 0.6667, 0.2436], ["N", 0.8333, 1.0, 0.2436], ["N", 0.6667, 0.1667, 0.2436], ["N", 0.8333, 0.5, 0.2436], ["N", 0.0, 0.8333, 0.2436], ["N", 1.0, 0.3333, 0.2436], ["H", 0.3333, 1.0, 0.2662], ["H", 0.1667, 0.1667, 0.2662], ["H", 0.3333, 0.5, 0.2662], ["H", 0.5, 0.8333, 0.2662], ["H", 0.6667, 0.6667, 0.2662], ["H", 0.6667, 0.1667, 0.2662], ["H", 0.8333, 0.5, 0.2662], ["H", 0.0, 0.8333, 0.2662], ["H", 1.0, 0.3333, 0.2662], ["Zr", 0.688, 0.1737, 0.9399], ["Zr", 0.2876, 0.6888, 0.7382], ["O", 0.7886, 0.3021, 0.9041], ["Zr", 0.0237, 0.6675, 0.6894], ["O", 0.9303, 0.032, 0.9118], ["O", 0.6071, 0.0151, 0.9092], ["O", 0.9796, 0.1687, 0.7127], ["O", 0.7186, 0.0492, 0.8535], ["O", 0.2633, 0.1651, 0.7141], ["Zr", 0.6339, 0.1431, 0.8725], ["O", 0.0229, 0.2847, 0.7624], ["O", 0.8492, 0.3138, 0.7098], ["O", 0.9784, 0.7993, 0.794], ["O", 0.3296, 0.1666, 0.6607], ["O", 0.4395, 0.4434, 0.8822], ["O", 0.6739, 0.34, 0.6589], ["Zr", 0.6344, 0.6249, 0.874], ["O", 0.5753, 0.436, 0.7097], ["O", 0.9769, 0.1022, 0.815], ["O", 0.2375, 0.3934, 0.7153], ["Ga", 0.4443, 0.0521, 0.8122], ["O", 0.4756, 0.6717, 0.8569], ["O", 0.0027, 0.6174, 0.8491], ["Zr", 0.1029, 0.1507, 0.9356], ["Zr", 0.8285, 0.5416, 0.9327], ["O", 0.8115, 0.2153, 0.7981], ["O", 0.7384, 0.6767, 0.7651], ["O", 0.1604, 0.9418, 0.9027], ["O", 0.2801, 0.2005, 0.836], ["O", 0.6548, 0.8404, 0.9592], ["Zr", 0.0934, 0.328, 0.8078], ["O", 0.596, 0.5326, 0.8288], ["Zr", 0.1234, 0.0288, 0.8047], ["O", 0.8426, 0.6403, 0.6625], ["O", 0.8165, 0.8578, 0.7231], ["Zr", 0.3456, 0.3372, 0.6863], ["O", 0.8223, 0.7289, 0.8492], ["O", 0.6416, 0.766, 0.9049], ["O", 0.1001, 0.8576, 0.7138], ["O", 0.3068, 0.4689, 0.8224], ["O", 0.3446, 0.8489, 0.7102], ["Zr", 0.848, 0.9941, 0.6877], ["O", 0.7379, 0.9975, 0.7642], ["O", 0.0548, 0.0139, 0.7595], ["O", 0.1401, 0.3128, 0.959], ["O", 0.5099, 0.4203, 0.7693], ["Zr", 0.4565, 0.3475, 0.9223], ["O", 0.4555, 0.1644, 0.907], ["Ga", 0.7403, 0.336, 0.8061], ["O", 0.4934, 0.1356, 0.7075], ["Zr", 0.4316, 0.366, 0.809], ["O", 0.4788, 0.461, 0.9571], ["O", 0.0115, 0.5009, 0.6609], ["O", 0.4357, 0.0603, 0.8544], ["O", 0.1706, 0.8247, 0.9608], ["Zr", 0.9525, 0.4354, 0.8723], ["O", 0.1186, 0.5634, 0.7115], ["O", 0.7682, 0.3261, 0.8483], ["Zr", 0.2826, 0.0975, 0.8718], ["Zr", 0.0004, 0.7711, 0.8737], ["Zr", 0.29, 0.491, 0.8717], ["O", 0.1165, 0.9381, 0.8471], ["O", 0.8759, 0.612, 0.7234], ["Zr", 0.685, 0.4665, 0.7485], ["O", 0.854, 0.7278, 0.9055], ["O", 0.2631, 0.7283, 0.8243], ["O", 0.3619, 0.6825, 0.6594], ["O", 0.5441, 0.2487, 0.8097], ["O", 0.8515, 0.1778, 0.6614], ["O", 0.668, 0.8024, 0.8043], ["O", 0.5007, 0.7297, 0.72], ["O", 0.225, 0.2556, 0.7851], ["O", 0.9935, 0.5216, 0.9581], ["O", 0.675, 0.857, 0.6607], ["Zr", 0.0787, 0.6638, 0.8033], ["O", 0.6806, 0.348, 0.9576], ["Zr", 0.1465, 0.2124, 0.7429], ["O", 0.4238, 0.691, 0.7721], ["O", 0.071, 0.3689, 0.8511], ["Zr", 0.6389, 0.7912, 0.755], ["Zr", 0.4984, 0.8339, 0.6835], ["O", 0.5078, 0.484, 0.6586], ["Zr", 0.8225, 0.201, 0.7497], ["O", 0.2485, 0.2278, 0.9026], ["Ga", 0.7709, 0.6652, 0.8089], ["Zr", 0.0462, 0.369, 0.6904], ["Zr", 0.7621, 0.0183, 0.8128], ["Zr", 0.3064, 0.9734, 0.9354], ["O", 0.656, 0.4786, 0.9055], ["O", 0.3183, 0.8171, 0.9139], ["O", 0.1132, 0.4563, 0.9006], ["Zr", 0.1765, 0.6151, 0.9299], ["O", 0.3573, 0.6145, 0.9089], ["O", 0.183, 0.3381, 0.6607], ["O", 0.1696, 0.8322, 0.6618], ["O", 0.5316, 0.9482, 0.8085], ["O", 0.2984, 0.1499, 0.9565], ["O", 0.2822, 0.0066, 0.7943], ["Ga", 0.6705, 0.4956, 0.6749], ["Zr", 0.6656, 0.1811, 0.6863], ["O", 0.6813, 0.0236, 0.7069], ["O", 0.5097, 0.0082, 0.6596], ["Zr", 0.9513, 0.8099, 0.7459], ["O", 0.7157, 0.3071, 0.7585], ["O", 0.1699, 0.7295, 0.7631], ["Zr", 0.4981, 0.8024, 0.9264], ["O", 0.4938, 0.0184, 0.9599], ["O", 0.3404, 0.6836, 0.9606], ["O", 0.8207, 0.6771, 0.9605], ["O", 0.9825, 0.9919, 0.6605], ["O", 0.9989, 0.6088, 0.9045], ["Zr", 0.2976, 0.0092, 0.6939], ["O", 0.9899, 0.9785, 0.9625], ["Zr", 0.8209, 0.855, 0.9331], ["O", 0.0518, 0.4797, 0.7979], ["O", 0.8259, 0.158, 0.9615], ["O", 0.8179, 0.525, 0.7959], ["Zr", 0.4376, 0.7313, 0.8165]]}, "definitions": "The barrier for holes is the channel's valence edge less the insulator's, and that for electrons is the insulator's conduction edge less the channel's. By our own rule, the glass's valence edge passes over one filled level for every 20 anions, which in oxides usually puts it 0.2 to 0.7 eV under the highest, and with nitrogen can put it further. Its conduction edge passes over up to as many empty levels that are spread over fewer than ten atoms.", "run_times": ["r²SCAN and HSE06 on the channel's crystal (4 atoms): 11 s on 16 vCPUs (Intel Xeon).", "melt, quench and vibrations of the glass with PET-MAD, 6 runs (103 atoms): 2,707 to 3,228 s each on 4 vCPUs (AMD EPYC).", "r²SCAN relaxation of the glass in the DFT code, 6 runs (103 atoms): 132 to 308 s each on 16 vCPUs (AMD EPYC).", "levels of the glass in the DFT code, once with HSE06 and twice with dielectric-dependent PBE0, 6 runs (103 atoms): 269 to 403 s each on 16 vCPUs (AMD EPYC, Intel Xeon).", "melt and quench of the insulator on the channel with PET-MAD, 10 runs (286 atoms): 1,227 to 2,098 s each on 16 vCPUs (AMD EPYC).", "r²SCAN relaxation of the stack in the DFT code, 10 runs (376 atoms): 314 to 930 s each on 16 vCPUs (Intel Xeon)."]}